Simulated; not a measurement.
{"formula": "TbMoO4Cl", "space_group": "C2/m", "property": "Seebeck coefficient against doping and temperature", "of": {"carriers": "holes"}, "method": {"name": "Boltzmann equation at a constant relaxation time, on r²SCAN's bands with spin–orbit coupling", "program": "VASP 6.6.1 and BoltzTraP2 26.3.1", "known_error": "In our only tests with gaps over 1 eV in r²SCAN, on three oxides and TiCoSb, whose gaps reach 2.2 eV, it fell short of all 14 measured coefficients, typically by a third."}, "notes": ["The bands are VASP's, with its own PAW files, since our DFT code can't give spin–orbit coupling with the PAW files that we made to hold 4f in the core. So their gap without the coupling can differ from the ground state's.", "BoltzTraP2 interpolated the bands from 493 k-points that symmetry leaves distinct, and misses further points near the edges by about 1 meV.", "Each mass is that of one parabolic band with as many holes and the same conductivity or Seebeck coefficient.", "While one sign of carrier conducts, the coefficient depends on how the relaxation time changes with energy, and not on its length. The second set of values has scattering in proportion to the density of states, which in doped crystals missed measurements by more, nearly always falling short, and sometimes had the wrong sign.", "The highest power factor is sought among the dopings of 10¹⁷ to 10²¹ per cm³ that give the coefficient the carriers' own sign, and leave the Fermi level within 0.5 eV of the gap.", "Doping only moves the Fermi level in the static crystal's bands, which is crude at 10²¹ per cm³. Phonon drag and polarons are left out, and whether the crystal can be so doped or so heated isn't calculated.", "The remaining notes are on the crystal's structure and ground state.", "Tb is calculated as trivalent, with its 4f electrons held in the core, so their moment and levels are left out. Its PAW file is pslibrary's, regenerated with an added f projector that was set by agreement with VASP.", "Tb's filled 4f level can really lie above the anions' bands, and narrow the gap greatly.", "The gap in r²SCAN is usually too narrow, unless a real 4f level lies inside it."], "caution": "Some of these results are doubtful; see the notes after them.", "structure": {"cell": {"a": 10.259, "b": 7.26, "c": 6.842, "beta": 107.14}, "sites": [["Tb", "4i", 0.2229, 0, 0.1109], ["Mo", "4i", 0.3626, 0, 0.7317], ["O", "4i", 0.2951, 0, 0.4667], ["O", "4i", 0.4592, 0, 0.2017], ["O", "8j", 0.199, 0.3114, 0.1525], ["Cl", "4i", 0.0095, 0, 0.7632]], "relaxed_in": "r²SCAN", "starting_structure": "a calculated one from the Materials Project"}, "values": {"net_doping_per_cm3": [1e+18, 1e+19, 1e+20, 1e+21], "seebeck_coefficient_microvolt_per_K": {"300 K": [719, 520, 320, 110], "600 K": [749, 550, 351, 143], "900 K": [765, 566, 367, 160]}, "seebeck_coefficient_with_scattering_by_density_of_states_microvolt_per_K": {"300 K": [758, 559, 360, 147], "600 K": [783, 585, 385, 173], "900 K": [787, 588, 388, 176]}, "seebeck_coefficient_by_axis_microvolt_per_K": {"best conducting": {"300 K": [719, 520, 321, 110], "600 K": [749, 550, 351, 143], "900 K": [764, 565, 366, 159]}, "second": {"300 K": [649, 451, 250, 38], "600 K": [747, 550, 356, 217], "900 K": [939, 742, 548, 386]}, "third": {"300 K": [655, 456, 257, 54], "600 K": [750, 554, 359, 209], "900 K": [946, 752, 558, 396]}}, "conductivity_over_relaxation_time_1e18_per_ohm_m_s": {"300 K": [0.016, 0.16, 1.6, 16], "600 K": [0.016, 0.16, 1.6, 15], "900 K": [0.015, 0.15, 1.5, 14]}, "conductivity_over_relaxation_time_by_axis_1e18_per_ohm_m_s": {"best conducting": {"300 K": [0.049, 0.49, 4.9, 48], "600 K": [0.047, 0.47, 4.7, 46], "900 K": [0.044, 0.44, 4.4, 43]}, "second": {"300 K": [0.00014, 0.0014, 0.013, 0.071], "600 K": [8.7e-05, 0.00087, 0.0084, 0.068], "900 K": [0.00013, 0.0013, 0.013, 0.15]}, "third": {"300 K": [0.00011, 0.0011, 0.011, 0.062], "600 K": [7.5e-05, 0.00075, 0.0073, 0.062], "900 K": [0.00011, 0.0011, 0.011, 0.13]}}, "fermi_level_below_the_valence_band_top_eV": {"300 K": [-0.17, -0.11, -0.05, 0.03], "600 K": [-0.37, -0.25, -0.13, 0.02], "900 K": [-0.57, -0.39, -0.21, 0.0]}, "conductivity_mass_in_electron_masses": {"300 K": [1.7, 1.7, 1.7, 1.8], "600 K": [1.8, 1.8, 1.8, 1.8], "900 K": [1.9, 1.9, 1.9, 2.0]}, "seebeck_mass_in_electron_masses": {"300 K": [5.7, 5.7, 5.6, 4.1], "600 K": [3.6, 3.6, 3.5, 2.9], "900 K": [2.7, 2.7, 2.7, 2.2]}, "highest_power_factor_over_relaxation_time_1e10_W_per_m_K2_s": {"300 K": 25, "600 K": 34, "900 K": 38}, "doping_at_that_power_factor_per_cm3": {"300 K": 4e+20, "600 K": 6e+20, "900 K": 7e+20}, "seebeck_coefficient_at_that_power_factor_microvolt_per_K": {"300 K": 187, "600 K": 190, "900 K": 193}, "gap_of_these_bands_eV": 2.98}, "ground_state": {"method": "r²SCAN", "program": "our DFT code", "energy_above_hull_meV_per_atom": 0, "magnetic_order_without_4f_moments": "none"}, "notes_on_the_results": {"notes": ["The bands have a gap of 2.98 eV, against a gap of 2.99 eV without spin–orbit coupling. The 4f electrons of Tb are held in the core. That leaves out their moments, which would scatter the carriers, and their levels, which may lie in the gap and trap them.", "Within 0.3 eV of their top, the valence bands have maxima at the zone-boundary point k = (0.5, 0.5, 0) (one valley). Here k is in the reciprocal axes of the conventional cell. Valleys with a barrier of under 15 meV between them count as one.", "The values without an axis are for grains of all orientations side by side. In so low a symmetry the axes are the conductivity's principal ones, which are found anew at each doping and temperature. It can conduct under 5% as well along the second and along the third as it does at best, so the coefficient there is of little use."]}, "run_times": {"this_property": ["VASP, r²SCAN single point (14 atoms, 24 k-points, light settings): 2.1 min on 4 vCPUs (AMD EPYC).", "VASP, r²SCAN single point (14 atoms, 84 k-points): 2.0 min on 16 vCPUs (AMD EPYC).", "VASP, r²SCAN single point with band energies (14 atoms, 48 k-points, bands at 198 k-points): 10 min on 16 vCPUs (AMD EPYC).", "VASP, r²SCAN+SOC single point with band energies, 3 runs (14 atoms, 48 k-points): from 20 min (bands at 55 k-points) to 95 min (bands at 219 k-points) on 16 vCPUs, summing to 3.0 h.", "BoltzTraP2, band interpolation and Boltzmann transport (14 atoms, 11 bands, 493 irreducible k-points): 6 s on 4 vCPUs (AMD EPYC).", "BoltzTraP2, band interpolation and search for valleys (14 atoms, 11 bands, 493 irreducible k-points): 4 s on 4 vCPUs (AMD EPYC).", "Together these used 51 vCPU-hours."]}}